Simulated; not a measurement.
{"formula": "Y2Te", "space_group": "Pnma", "property": "electric field gradients and quadrupole couplings", "method": {"name": "r²SCAN+rVV10", "program": "dft", "known_error": "These runs use the DFT code's usual PAW data, as the ground state did."}, "notes": ["The gradients are for atoms at rest. Vzz is the tensor's principal value of largest size. A site's number counts its element's sites in the structure's order.", "Spin–orbit coupling is left out, which can move the gradients at and beside Te. In our tests it moved some heavy elements' by next to nothing, and Bi's in Bi₂Se₃ by over half.", "The gradients are those of the magnetic state, whose order, uneven filling of the orbitals or slight distortion can give a site a gradient or an asymmetry that the structure's symmetry forbids. Where it makes a site's atoms differ, the largest is given."], "caution": "Some of these results are doubtful; see the notes after them.", "values": {"sites": {"Y1": {"Vzz_1e21_V_per_m2": -3.09, "asymmetry": 0.54}, "Y2": {"Vzz_1e21_V_per_m2": -2.57, "asymmetry": 0.78}, "Te": {"Vzz_1e21_V_per_m2": -6.9, "asymmetry": 0.21, "Vzz_axis": "along b"}}}, "structure": {"cell": {"a": 8.229, "b": 3.963, "c": 10.566}, "sites": [["Y", "4c", 0.0046, 0.25, 0.1641], ["Y", "4c", 0.3408, 0.25, 0.9451], ["Te", "4c", 0.1975, 0.25, 0.6701]], "relaxed_in": "r²SCAN+rVV10", "starting_structure": "a calculated one from the Alexandria database"}, "ground_state": {"method": "r²SCAN+rVV10", "program": "dft", "energy_above_hull_meV_per_atom": 48, "magnetic_order": "ferromagnetic", "kind_of_order_is_decided_in_this_method": false}, "notes_on_the_results": {"notes": ["By Löwdin's projections in the DFT code, Te's p orbital along the axis of Vzz holds 1.50 electrons, and the two across it 1.46 each on average. These counts move charge from anions to cations, so they compare only between sites with like neighbours, and to about 0.03 electron. In our tests an imbalance of under 0.2 electron followed the gradient poorly.", "At Y1 and Y2, a coarser mesh of k-points may change the gradient by up to a quarter, or by 0.04 × 10²¹ V/m² where it is small.", "The remaining notes are on the crystal's structure and ground state.", "Another structure of this formula, one built by analogy with a form of Dy₂Te, in space group Pnma too but with its atoms arranged differently, lies 47 meV per atom below the crystal.", "The magnetic order is undecided, since the lowest states are too close to rank with confidence. DFT often gives a metal weak moments that the real one lacks, so this one's may not be real."]}, "run_times": {"this_property": ["r²SCAN+rVV10 single point with electric field gradients (12 atoms, 512 k-points, spin-polarised): 2.3 min on 16 vCPUs (Intel Xeon).", "r²SCAN+rVV10 single point with electric field gradients on a coarser k-mesh as a check (12 atoms, 264 k-points, spin-polarised): 6.1 min on 4 vCPUs (Intel Xeon).", "r²SCAN+rVV10 single point, 2 runs (12 atoms, 264 k-points, spin-polarised): 1.9 to 2.1 min each on 16 vCPUs.", "Together these used 2.1 vCPU-hours."]}}